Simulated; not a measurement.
{"property": "adsorption energy", "adsorbate": "F2", "adsorbate_name": "fluorine", "adsorbate_formula": "F2", "surface": "bare Mo(110)", "series": ["Adsorption of the halogens on bare Mo(110), changing the halogen", "Adsorption of fluorinating gases on bare Mo(110), changing the gas", "Adsorption of F2 on the close-packed faces of bare metals, changing the metal", "Adsorption of F2 on the metals, nitrides and oxides that meet in selective deposition, changing the surface"], "definition": "The energy of the slab with one adsorbate, less those of the relaxed clean slab and the free adsorbate, so that a negative one means binding. It has no zero-point, thermal or spin–orbit term.", "method": "Plane-wave PAW DFT in our DFT code, with a dipole correction and Gaussian smearing of 0.2 eV, extrapolated to none. r²SCAN+rVV10 relaxed the slabs at a cutoff of 570 eV with a Γ-centred 3×3 mesh. rev-vdW-DF2, vdW-DF2 and RPBE each relaxed the lowest structure and its references again, with no search of its own (so a looser form may be lower in it) and with the slab scaled to its own lattice, at 510 eV (570 for vdW-DF2). VASP 6.6.1 repeated the main single points at 600 eV, from two starts of the spins and with a free moment. Its slabs had real-space projectors, and each of their starts began with a rough run in RPBE. The free adsorbate is in a box, at Γ with 0.01 eV of smearing. Our DFT code's cutoffs are the middle of a smooth edge, and its single points have its search for lower electronic states. The slab's runs have no spin.", "slab": "The slab was cut from the bulk crystal, with 4 atomic layers. The lowest 2 are held at the bulk's places. Its cell has 64 Mo, and one adsorbate on one side, which is 0.89 per nm².", "search": "The learned potential PET-MAD with D3 and another learned potential proposed poses from 208 starts and 24 further moves. DFT took a few steps in 6 trials, and went on to relax 2. The search was for the whole molecule, and didn't look for its reactions, whose products may lie much lower. Starts were put in contact, so a barrier may lie between the gas and a structure here.", "known_errors": "Against 21 measured energies of atoms, CH₃, CO and NO on late transition metals, most at a higher coverage than ours, r²SCAN+rVV10 failed our check. It missed them by 0.55 eV on average (23% of their mean), always binding too strongly, and changes between like cases by 0.14 eV (38%). The other methods' errors in the energies were 20% in rev-vdW-DF2, 8% in vdW-DF2 and 8% in RPBE. For CO and NO alone r²SCAN+rVV10's error was 51%, and it put CO on another site on 4 of 5 metals where it is measured on top. None of those adsorbates had F. Against the RPA on its own structures, on Cu, Ru, Mo and TiN, r²SCAN+rVV10 bound molecules more strongly by 0.42 eV on average (44%, in 38 cases), and atoms and radicals by 0.45 eV (12%, in 17). rev-vdW-DF2 did so by 21% and 13%. In 70 random cases, two searches that were at least as thorough as this one differed by over 0.05 eV in five (by up to 1.2 eV, or about 50%), and in a sixth only one of them found a minimum with the molecule whole. So a lower structure is missed in a few per cent or more. In 25 cases, 1.3 to 2 times the area moved the energy by 0.02 eV on average (1%), and 0.19 at most. On ten metallic faces two more held layers moved CO's and O's energies by 0.06 eV on average (2%), and by 0.13 at most.", "outcome": "No start stayed whole when DFT relaxed it, even one that began with no bond to the surface, so there is no value for the whole adsorbate. The rest is for the lowest product of those starts or of the same at other sites, which needn't be the lowest that there is.", "energy_of_that_product_eV": {"r²SCAN+rVV10": -8.6, "rev-vdW-DF2": -8.02, "vdW-DF2": -8.1, "RPBE": -7.35, "r²SCAN+rVV10 in VASP": -8.62}, "agreement": "The 4 functionals agree on the sign. They span 1.25 eV, or 15% of r²SCAN+rVV10's value.", "in_r²SCAN+rVV10": {"geometry": {"about": "A bond here is a distance within 0.4 Å of the sum of two covalent radii, or 0.3 Å with H.", "binding": "It is split into 2 × F (bonded to the surface's Mo). Within the adsorbate 1 F–F bond opened.", "bonds_to_the_surface": {"adsorbate F to surface Mo": {"ang": [2.12, 2.13, 2.24, 2.29, 2.3, 2.3], "bond_index_ICOBI": [0.26, 0.25, 0.2, 0.18, 0.16, 0.17]}}, "height_of_its_lowest_F_over_the_outermost_Mo_ang": 1.46, "largest_move_in_the_slab_but_for_H_ang": {"Mo": 0.14}, "shortest_distance_to_its_periodic_images_ang": 8.14}, "rVV10's_term_within_the_whole_eV": -0.16, "bader_charges_e": {"net_on_the_adsorbate's_atoms": -1.48, "at_its_closest_bonds_before_and_after": {"adsorbate F": [0.0, -0.74], "surface Mo": [-0.07, 0.36]}}, "dipole_of_the_free_adsorbate_debye": 0.0, "work_function_clean_and_covered_eV": [4.74, 4.76], "d_band_centre_of_the_clean_site_from_the_fermi_level_eV": {"Mo": -0.22}, "other_relaxed_structures": [{"binding": "It is split into 2 × F (bonded to the surface's Mo). Within the adsorbate 1 F–F bond opened.", "energy_from_the_same_zero_eV": -8.35}], "structure": {"about": "In Å, from the slab's nearest atom, with z along the outward normal.", "cell_ang": [[10.891, 0.0, 0.0], [-3.63, 10.268, 0.0], [0.0, 0.0, 24.0]], "adsorbate": ["F 1.23 -0.97 1.43", "F -1.52 -0.99 1.40"], "nearest_atoms_of_the_slab": ["Mo 0.00 0.00 0.00", "Mo -2.76 -0.03 -0.05", "Mo -1.77 -2.69 -0.03", "Mo 1.04 -2.72 -0.03", "Mo 2.76 -0.10 -0.04", "Mo 3.73 -2.68 -0.07", "Mo -0.87 -1.35 -2.16", "Mo 1.84 -1.35 -2.18", "Mo -4.52 -2.65 -0.08", "Mo -0.86 2.48 -0.07", "Mo 1.84 2.51 -0.08"]}}, "as_the_other_functionals_relaxed_it": {"rev-vdW-DF2": {"lattice_longer_by_percent": 0.1, "bond_from_its_F_to_Mo_ang": 2.13}, "vdW-DF2": {"lattice_longer_by_percent": 2.7, "bond_from_its_F_to_Mo_ang": 2.18}, "RPBE": {"lattice_longer_by_percent": 1.0, "bond_from_its_F_to_Mo_ang": 2.16}}, "orbital_levels_from_the_vacuum_eV": {"about": "An empty level within 1.2 eV of the vacuum is left out.", "r²SCAN+rVV10": {"free_adsorbate": {"highest_filled": -9.88, "lowest_empty": -5.14}}}, "runs_below": "They are those on the slab with its adsorbate, and any that ran out of memory. The references' had like inputs, and are left out with their warnings. The first steps were stopped after six on purpose, which our DFT code can call a failure.", "run_times": ["relaxations with a learned potential, and not DFT (66 atoms): 16 s on one shared H100.", "search for poses with the learned potential PET-MAD-S 1.6.0 and D3 (66 atoms): 449 s on 16 vCPUs (AMD EPYC).", "r²SCAN+rVV10 first steps from several poses in our DFT code, 2 runs (66 atoms): 998 to 1,118 s each on 8 vCPUs (AMD EPYC, Intel Xeon).", "r²SCAN+rVV10 relaxation in our DFT code, 2 runs (66 atoms): 258 to 534 s each on 8 vCPUs (AMD EPYC).", "r²SCAN+rVV10 single point in our DFT code, 2 runs (66 atoms): 232 to 708 s each on 8 vCPUs (AMD EPYC, Intel Xeon).", "rev-vdW-DF2 relaxation in our DFT code (66 atoms): 226 s on 8 vCPUs (AMD EPYC).", "rev-vdW-DF2 single point in our DFT code (66 atoms): 96 s on 8 vCPUs (AMD EPYC).", "vdW-DF2 relaxation in our DFT code (66 atoms): 409 s on 8 vCPUs (AMD EPYC).", "vdW-DF2 single point in our DFT code (66 atoms): 133 s on 8 vCPUs (Intel Xeon).", "RPBE relaxation in our DFT code (66 atoms): 325 s on 8 vCPUs (AMD EPYC).", "RPBE single point in our DFT code (66 atoms): 105 s on 8 vCPUs (AMD EPYC)."]}